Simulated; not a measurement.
{"formula": "LaGd3O4Br4", "space_group": "Amm2", "property": "effective masses", "method": {"name": "r²SCAN+rVV10 without spin–orbit coupling or phonons, as the bare bands' conductivity masses, averaged over each edge's carriers at 300 K", "program": "The DFT code and BoltzTraP2 26.3.1"}, "notes": ["The layers lie in the ab plane.", "A carrier's mass is the harmonic mean over directions.", "The distance to the next band is the least at one k-point, among the states within 0.1 eV of the edge.", "Spin–orbit coupling on its heavy atoms can change the masses markedly.", "The moments are held in their order, which a real crystal may have lost at 300 K. Another order, even of nearly the same energy, can halve or double a heavy mass.", "The remaining notes are on the crystal's structure and ground state.", "The gap in r²SCAN+rVV10 is typically 20 to 30% too narrow, by our tests.", "r²SCAN+rVV10 can choose the wrong magnetic order, or give one to a crystal that really has none."], "caution": "Some of these results are doubtful; see the notes after them.", "structure": {"cell": {"a": 3.943, "b": 7.895, "c": 15.816}, "sites": [["La", "2a", 0, 0, 0], ["Gd", "2a", 0, 0, 0.4882], ["Gd", "4e", 0.5, 0.2488, 0.846], ["O", "2b", 0.5, 0, 0.416], ["O", "2b", 0.5, 0, 0.919], ["O", "4d", 0, 0.2468, 0.4174], ["Br", "2a", 0, 0, 0.2432], ["Br", "2a", 0, 0, 0.7488], ["Br", "4e", 0.5, 0.2356, 0.5927]], "relaxed_in": "r²SCAN+rVV10", "starting_structure": "a calculated one from the Materials Project"}, "values": {"electron_mass_mₑ": 8.0, "electron_masses_by_direction_mₑ": {"along a": 4.1, "along b": 10, "along c": 34}, "electron_mass_within_layers_mₑ": 5.8, "electron_density_of_states_mass_mₑ": 4.5, "effective_density_of_conduction_states_at_300_K_per_cm3": 2.4e+20, "distance_to_the_next_conduction_band_of_its_spin_eV": 0.02, "hole_mass_mₑ": 2.4, "hole_masses_by_direction_mₑ": {"along c": 2.0, "along a": 2.3, "along b": 3.1}, "hole_mass_within_layers_mₑ": 2.6, "hole_density_of_states_mass_mₑ": 3.2, "effective_density_of_valence_states_at_300_K_per_cm3": 1.5e+20, "distance_to_the_next_valence_band_of_its_spin_eV": 0.01}, "ground_state": {"method": "r²SCAN+rVV10", "program": "dft", "energy_above_hull_meV_per_atom": 8, "magnetic_order": "antiferromagnetic", "kind_of_order_is_decided_in_this_method": false}, "notes_on_the_results": {"notes": ["The conduction bottom may be gadolinium's empty 4f level, as it chiefly was in 13 of the 29 crystals with Gd and a gap over 4 eV whose edges we analysed. The electrons' masses then depend strongly on where that level falls, and in one repeat a second code's was nearly three times as heavy.", "The magnetic cell is twice as large as the crystal's primitive cell. That folds the bands, so the next band can be the same one, brought from another wavevector.", "The remaining notes are on the crystal's structure and ground state.", "The magnetic order is undecided, since the lowest states are too close to rank with confidence.", "The gap depends on the order: in r²SCAN+rVV10 and on the same k-points, another state, with a net moment of 7.0 μB per formula unit, has a gap that is 0.07 eV narrower."], "on_the_method": {"known_error": "We have no test on magnets or on bands as narrow as its electrons', whose masses depend strongly on the functional, and whose real carriers often hop as small polarons."}}, "run_times": {"this_property": ["r²SCAN+rVV10 single point with band energies, 9 runs (24 atoms, 120 k-points, spin-polarised): from 2.1 min (bands at 39 k-points) to 5.8 min (bands at 160 k-points) on 16 vCPUs (Intel Xeon), summing to 32 min.", "BoltzTraP2, band interpolation and Boltzmann transport (24 atoms, 60 bands, 618 irreducible k-points): 41 s on 4 vCPUs (Intel Xeon).", "Together these used 8.7 vCPU-hours."]}}